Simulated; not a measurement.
{"formula": "YMgGa", "space_group": "P-62m", "property": "surface energy and work function", "of": {"face": "(1 0 -1 0)", "terminations": ["Ga, with Y at 0.58 Å beneath it as cut", "Mg, with YMgGa at 1.53 Å beneath it as cut"]}, "method": {"name": "r²SCAN on a slab", "program": "dft", "known_error": "In our r²SCAN tests, work functions were 0.2 eV too low on average and up to 0.7 (37 faces of 16 crystals), and five elements' mean surface energies within 21% of measurement; compounds' are untested."}, "notes": ["The surface stress is rough: in our test on one face of a metal, it went from 0.8 to 1.9 N/m with the mesh and the thickness.", "The cut breaks 18.7 Y–Mg (3.27 to 3.48 Å), 9.3 Mg–Ga (2.81 Å), 9.3 Y–Ga (3.10 Å) and 6.2 Y–Y (3.75 Å) bonds per nm², for the two new faces together.", "The slab's two sides differ, so its energy and stress are their means, and any pair of numbers is in the order of the terminations.", "The slab is bare and stoichiometric. A learned potential (PET-OMat) chose its cut and starting positions, from which r²SCAN relaxed it, with its middle held. A reconstruction may have been missed, and no other thickness was tried."], "values": {"mean_surface_energy_J_per_m2": 1.37, "work_function_eV": [3.86, 3.42], "mean_tensile_surface_stress_averaged_over_directions_N_per_m": 0.8, "outer_atoms_move_out_from_slab_middle_A": [{"Ga": -0.15}, {"Mg": -0.13}]}, "structure": {"cell": {"a": 7.269, "c": 4.425}, "sites": [["Y", "3f", 0.426, 0, 0], ["Mg", "3g", 0.757, 0, 0.5], ["Ga", "1a", 0, 0, 0], ["Ga", "2d", "1/3", "2/3", 0.5]], "relaxed_in": "r²SCAN", "starting_structure": "a measured one from the Crystallography Open Database", "slab": {"atoms": 18, "thickness_A": 12.6, "surface_cell": {"a": 4.42, "b": 7.27, "gamma": 90.0}}}, "ground_state": {"method": "r²SCAN", "program": "dft", "energy_above_hull_meV_per_atom": 0, "magnetic_order": "none"}, "notes_on_the_results": {"notes": ["Another cut of this face gives 1.38 J/m², as the mean of its two sides.", "Another cut of this face gives 1.42 J/m²."]}, "run_times": {"this_property": ["The learned potential PET-OMat, first guess at the structure, which DFT may not use (9 atoms): 8 s on 4 vCPUs (AMD EPYC).", "The learned potential PET-OMat, screening and relaxations of candidate slabs, 3 runs (at most 112 atoms): from 25 s (1 face) to 3.6 min (11 faces) on 16 vCPUs (AMD EPYC), summing to 4.9 min.", "r²SCAN relaxation in a fixed cell, 5 runs (cell with vacuum): from 27 s (18 atoms, 45 k-points, 5 steps) to 45 s (36 atoms, 25 k-points, 4 steps) on 16 vCPUs (AMD EPYC), summing to 2.6 min.", "r²SCAN single point, 5 runs (cell with vacuum): from 26 s (27 atoms, 64 k-points) to 55 s (36 atoms, 49 k-points) on 16 vCPUs, summing to 3.1 min.", "r²SCAN single point, 3 runs (9 atoms): from 17 s (960 k-points) to 56 s (1,176 k-points) on 4 vCPUs (AMD EPYC), summing to 2.1 min.", "Together these used 3.0 vCPU-hours.", "These runs were for 5 cuts of its faces together."]}}